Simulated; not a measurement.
{"formula": "ScIn3S6", "space_group": "R3", "property": "shifts of the vibrations at Γ with pressure", "method": {"name": "harmonic modes at Γ, from force constants by perturbation theory in r²SCAN, in cells with 2% less and more volume, with the shape and atoms relaxed", "program": "The DFT code, with our own scripts for the modes and their slopes", "known_error": "In our tests on 14 insulators without moments, half of 62 measured slopes, all under 10 cm⁻¹ per GPa, were met within 0.4, and nine in ten within 1.1."}, "notes": ["A Grüneisen parameter is −d ln ν/d ln V, and a slope is that times the frequency over the bulk modulus, both at zero pressure and 0 K.", "In our tests, two codes' Grüneisen parameters differed by up to 0.15 for lines above 170 cm⁻¹, and mostly by up to 0.4 for those from 90 to 150, and none under 90 was compared. For a line near 90 cm⁻¹ that pressure softens fast, they were −5.9 and −4.4.", "Polar modes are taken at their transverse frequencies.", "The remaining notes are on the crystal's structure and ground state.", "The gap in r²SCAN is typically 20 to 30% too narrow, by our tests."], "values": {"highest_mode_slope_cm-1_per_GPa": 7.6, "highest_mode_gruneisen_parameter": 1.91, "least_gruneisen_parameter_of_modes_from_50_cm-1": 0.7, "modes": [{"frequency_cm-1": 72, "symmetry": "A", "allowed_in": "Raman and infrared", "gruneisen_parameter": 0.8, "slope_cm-1_per_GPa": 0.7, "kinetic_energy_and_motion": "In 88%"}, {"frequency_cm-1": 90, "symmetry": "E", "allowed_in": "Raman and infrared", "gruneisen_parameter": 1.0, "slope_cm-1_per_GPa": 1.0, "kinetic_energy_and_motion": "In 88%"}, {"frequency_cm-1": 94, "symmetry": "A", "allowed_in": "Raman and infrared", "gruneisen_parameter": 0.7, "slope_cm-1_per_GPa": 0.8, "kinetic_energy_and_motion": "In 70%, Sc 19%"}, {"frequency_cm-1": 115, "symmetry": "E", "allowed_in": "Raman and infrared", "gruneisen_parameter": 1.4, "slope_cm-1_per_GPa": 1.8, "kinetic_energy_and_motion": "In 77%"}, {"frequency_cm-1": 145, "symmetry": "A", "allowed_in": "Raman and infrared", "gruneisen_parameter": 1.3, "slope_cm-1_per_GPa": 2.3, "kinetic_energy_and_motion": "S 65%, In 33%"}, {"frequency_cm-1": 146, "symmetry": "E", "allowed_in": "Raman and infrared", "gruneisen_parameter": 0.8, "slope_cm-1_per_GPa": 1.4, "kinetic_energy_and_motion": "S 95%"}, {"frequency_cm-1": 162, "symmetry": "E", "allowed_in": "Raman and infrared", "gruneisen_parameter": 1.1, "slope_cm-1_per_GPa": 2.2, "kinetic_energy_and_motion": "S 67%, In 27%"}, {"frequency_cm-1": 200, "symmetry": "E", "allowed_in": "Raman and infrared", "gruneisen_parameter": 1.32, "slope_cm-1_per_GPa": 3.1, "kinetic_energy_and_motion": "S 52%, Sc 30%, In 17%"}, {"frequency_cm-1": 201, "symmetry": "A", "allowed_in": "Raman and infrared", "gruneisen_parameter": 0.82, "slope_cm-1_per_GPa": 1.9, "kinetic_energy_and_motion": "S 41%, In 35%, Sc 24%"}, {"frequency_cm-1": 224, "symmetry": "E", "allowed_in": "Raman and infrared", "gruneisen_parameter": 1.97, "slope_cm-1_per_GPa": 5.2, "kinetic_energy_and_motion": "S 84%; stretches In–S"}, {"frequency_cm-1": 229, "symmetry": "A", "allowed_in": "Raman and infrared", "gruneisen_parameter": 1.33, "slope_cm-1_per_GPa": 3.6, "kinetic_energy_and_motion": "S 73%, Sc 17%"}, {"frequency_cm-1": 257, "symmetry": "E", "allowed_in": "Raman and infrared", "gruneisen_parameter": 2.26, "slope_cm-1_per_GPa": 6.9, "kinetic_energy_and_motion": "S 68%, Sc 25%; stretches In–S and Sc–S"}, {"frequency_cm-1": 262, "symmetry": "A", "allowed_in": "Raman and infrared", "gruneisen_parameter": 2.24, "slope_cm-1_per_GPa": 7.0, "kinetic_energy_and_motion": "S 88%; stretches In–S"}, {"frequency_cm-1": 278, "symmetry": "E", "allowed_in": "Raman and infrared", "gruneisen_parameter": 1.83, "slope_cm-1_per_GPa": 6.0, "kinetic_energy_and_motion": "S 92%; stretches In–S"}, {"frequency_cm-1": 289, "symmetry": "A", "allowed_in": "Raman and infrared", "gruneisen_parameter": 1.63, "slope_cm-1_per_GPa": 5.6, "kinetic_energy_and_motion": "S 90%; stretches In–S"}, {"frequency_cm-1": 307, "symmetry": "A", "allowed_in": "Raman and infrared", "gruneisen_parameter": 1.55, "slope_cm-1_per_GPa": 5.7, "kinetic_energy_and_motion": "S 89%; stretches In–S and Sc–S"}, {"frequency_cm-1": 337, "symmetry": "A", "allowed_in": "Raman and infrared", "gruneisen_parameter": 1.63, "slope_cm-1_per_GPa": 6.5, "kinetic_energy_and_motion": "S 100%; stretches In–S"}, {"frequency_cm-1": 337, "symmetry": "E", "allowed_in": "Raman and infrared", "gruneisen_parameter": 1.91, "slope_cm-1_per_GPa": 7.6, "kinetic_energy_and_motion": "S 90%; stretches In–S"}], "bulk_modulus_GPa": 84, "percent_change_of_axes_for_1_percent_of_volume": {"a": 0.3, "c": 0.4}}, "structure": {"cell": {"a": 6.57, "c": 17.694}, "sites": [["Sc", "3a", 0, 0, 0], ["In", "3a", 0, 0, 0.2049], ["In", "3a", 0, 0, 0.4971], ["In", "3a", 0, 0, 0.7025], ["S", "9b", 0.0022, 0.701, 0.0978], ["S", "9b", 0.0077, 0.3085, 0.5984]], "relaxed_in": "r²SCAN", "starting_structure": "a calculated one from the Alexandria database"}, "ground_state": {"method": "r²SCAN", "program": "dft", "energy_above_hull_meV_per_atom": 38, "magnetic_order": "none"}, "notes_on_the_results": {"notes": ["A separate calculation of its harmonic spectrum, by frozen waves, found no imaginary mode at its own wavevectors."]}, "run_times": {"this_property": ["r²SCAN relaxation in a fixed cell, 5 runs (10 atoms, 6×6×6 k-mesh): from 11 s (4 steps) to 19 s (5 steps) on 16 vCPUs, summing to 71 s.", "r²SCAN DFPT Γ-point phonons with their ground state, 3 runs (10 atoms, 4×4×4 k-mesh): 12 to 28 s each on 16 vCPUs, summing to 66 s.", "Together these used 37 vCPU-minutes."]}}